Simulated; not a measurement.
{"formula": "Li7NbO6", "space_group": "R3", "property": "Seebeck coefficient against doping and temperature", "of": {"carriers": "electrons"}, "method": {"name": "Boltzmann equation at a constant relaxation time, on HSE06's bands with spin–orbit coupling, as our own script fitted them to its levels and r²SCAN's", "program": "The DFT code and BoltzTraP2 26.3.1"}, "notes": ["BoltzTraP2 interpolated the bands from 217 k-points that symmetry leaves distinct, and misses further points near the edges by about 2 meV.", "Each mass is that of one parabolic band with as many electrons and the same conductivity or Seebeck coefficient.", "The values without an axis are for grains of all orientations side by side.", "While one sign of carrier conducts, the coefficient depends on how the relaxation time changes with energy, and not on its length. The second set of values has scattering in proportion to the density of states, which in doped crystals missed measurements by more, nearly always falling short, and sometimes had the wrong sign.", "Doping only moves the Fermi level in the static crystal's bands, which is crude at 10²¹ per cm³. Phonon drag and polarons are left out, and whether the crystal can be so doped or so heated isn't calculated.", "The remaining notes are on the crystal's structure and ground state.", "In a wide-gap oxide of Ti, V, Nb, Ta, Mo or W, the gap in r²SCAN is typically 0 to 15% below the measured edge of absorption, by our tests."], "caution": "Some of these results are doubtful; see the notes after them.", "structure": {"cell": {"a": 5.516, "c": 14.576}, "sites": [["Li", "3a", 0, 0, 0], ["Li", "9b", 0.0065, 0.3886, 0.4619], ["Li", "9b", 0.0151, 0.7278, 0.5645], ["Nb", "3a", 0, 0, 0.3477], ["O", "9b", 0.0486, 0.6771, 0.095], ["O", "9b", 0.0549, 0.3531, 0.932]], "relaxed_in": "r²SCAN", "starting_structure": "a calculated one from the Materials Project"}, "values": {"net_doping_per_cm3": [1e+18, 1e+19, 1e+20, 1e+21], "seebeck_coefficient_microvolt_per_K": {"300 K": [-772, -574, -376, -188], "600 K": [-836, -638, -439, -242], "900 K": [-864, -665, -467, -268]}, "seebeck_coefficient_with_scattering_by_density_of_states_microvolt_per_K": {"300 K": [-702, -504, -309, -141], "600 K": [-811, -613, -415, -224], "900 K": [-849, -651, -452, -255]}, "seebeck_coefficient_by_axis_microvolt_per_K": {"a": {"300 K": [-780, -581, -384, -194], "600 K": [-838, -640, -442, -243], "900 K": [-862, -663, -465, -265]}, "c": {"300 K": [-725, -527, -330, -140], "600 K": [-816, -617, -420, -228], "900 K": [-878, -680, -482, -289]}}, "conductivity_over_relaxation_time_1e18_per_ohm_m_s": {"300 K": [0.0064, 0.064, 0.63, 5.7], "600 K": [0.0045, 0.045, 0.45, 4.3], "900 K": [0.0036, 0.036, 0.36, 3.5]}, "conductivity_over_relaxation_time_by_axis_1e18_per_ohm_m_s": {"a": {"300 K": [0.0082, 0.082, 0.81, 7.6], "600 K": [0.0061, 0.061, 0.61, 5.8], "900 K": [0.0049, 0.049, 0.48, 4.7]}, "c": {"300 K": [0.0027, 0.027, 0.26, 2.0], "600 K": [0.0014, 0.014, 0.14, 1.3], "900 K": [0.0011, 0.011, 0.11, 1.1]}}, "fermi_level_above_the_conduction_band_bottom_eV": {"300 K": [-0.17, -0.11, -0.05, 0.02], "600 K": [-0.4, -0.28, -0.16, -0.04], "900 K": [-0.64, -0.46, -0.29, -0.1]}, "conductivity_mass_in_electron_masses": {"300 K": [4.4, 4.4, 4.5, 4.9], "600 K": [6.2, 6.2, 6.3, 6.6], "900 K": [7.8, 7.8, 7.8, 8.1]}, "seebeck_mass_in_electron_masses": {"300 K": [8.6, 8.6, 8.7, 8.6], "600 K": [7.1, 7.1, 7.1, 6.8], "900 K": [5.9, 5.8, 5.8, 5.6]}, "highest_power_factor_over_relaxation_time_1e10_W_per_m_K2_s": {"300 K": 20, "600 K": 25, "900 K": 25}, "doping_at_that_power_factor_per_cm3": {"300 K": 1e+21, "600 K": 1e+21, "900 K": 1e+21}, "seebeck_coefficient_at_that_power_factor_microvolt_per_K": {"300 K": -188, "600 K": -242, "900 K": -268}, "gap_of_these_bands_eV": 5.36}, "ground_state": {"method": "r²SCAN", "program": "dft", "energy_above_hull_meV_per_atom": 39, "magnetic_order": "none"}, "notes_on_the_results": {"notes": ["The bands are r²SCAN's, corrected by a fit to HSE06's own levels at 49 k-points. Near the edges the fit misses a point that is left out of it by about 1 meV, on average.", "The bands have a gap of 5.36 eV, against a gap of 4.26 eV in r²SCAN with spin–orbit coupling.", "Within 0.3 eV of their bottom, the conduction bands have minima at the zone-boundary point k = (0.5, 0, 0.5) (3 valleys), at a point near k = (0.6, −0.38, 0.87) (6 valleys, in one spin–orbit branch, 0.16 eV higher), at a point near k = (0.58, −0.37, 0.92) (6 valleys, in one spin–orbit branch, 0.18 eV higher) and at Γ (one valley, in one spin–orbit branch, 0.27 eV higher). Here k is in the reciprocal axes of the conventional cell. Valleys with a barrier of under 15 meV between them count as one. Where the coupling parts the spins, a valley that is named for a point may lie beside it.", "The highest power factor is sought among the dopings of 10¹⁷ to 10²¹ per cm³ that give the coefficient the carriers' own sign, and leave the Fermi level within 0.5 eV of the gap. At 300, 600 and 900 K it is still rising at one of those limits."], "on_the_method": {"known_error": "In our only tests with gaps over 1 eV in r²SCAN, on three oxides and TiCoSb, whose gaps reach 2.2 eV, it fell short of all 14 measured coefficients, typically by a third."}}, "run_times": {"this_property": ["r²SCAN+SOC single point with band energies, 5 runs (14 atoms, 4×4×4 k-mesh): from 8 s (bands at 15 k-points) to 29 s (bands at 155 k-points) on 16 vCPUs (AMD EPYC), summing to 73 s.", "Gaussian-process model of a hybrid's correction to the bands, 3 runs: 2 to 3 s each on 4 vCPUs (AMD EPYC), summing to 7 s.", "HSE06+SOC single point with band energies, 2 runs (14 atoms, 50 k-points, light settings): 1.8 min (bands at 17 k-points) and 1.9 min (bands at 22 k-points) on 16 vCPUs (AMD EPYC).", "BoltzTraP2, band interpolation and Boltzmann transport (14 atoms, 22 bands, 217 irreducible k-points): 17 s on 4 vCPUs (AMD EPYC).", "BoltzTraP2, band interpolation and search for valleys (14 atoms, 22 bands, 217 irreducible k-points): 5 s on 4 vCPUs (AMD EPYC).", "Together these used 80 vCPU-minutes."]}}